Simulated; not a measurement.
{"formula": "Rh2Zn2Ge", "space_group": "P4/mbm", "property": "electric field gradients and quadrupole couplings", "method": {"name": "r²SCAN", "program": "dft", "known_error": "In our tests on 74 crystals, 83 quadrupole couplings of various elements lay typically 10% from the measured ones, and within 25% four times in five, though small ones can be far off."}, "notes": ["The gradients are for atoms at rest. Vzz is the tensor's principal value of largest size. A coupling is the size of eQVzz/h, for the isotope's tabulated quadrupole moment Q (Stone, IAEA, INDC(NDS)-0833, 2021)."], "caution": "Some of these results are doubtful; see the notes after them.", "structure": {"cell": {"a": 6.237, "c": 3.858}, "sites": [["Rh", "4g", 0.1551, 0.6551, 0], ["Zn", "4h", 0.3527, 0.8527, 0.5], ["Ge", "2a", 0, 0, 0]], "relaxed_in": "r²SCAN", "starting_structure": "a calculated one from the Alexandria database"}, "values": {"sites": {"Rh": {"Vzz_1e21_V_per_m2": 5.26, "asymmetry": 0.44}, "Zn": {"Vzz_1e21_V_per_m2": 4.6, "asymmetry": 0.96, "Vzz_axis": "at right angles to c", "isotope": "67Zn", "quadrupole_coupling_size_MHz": 13.6, "highest_NQR_line_MHz": 3.61}, "Ge": {"Vzz_1e21_V_per_m2": 21.4, "asymmetry": 0.0, "isotope": "73Ge", "quadrupole_coupling_size_MHz": 101, "highest_NQR_line_MHz": 16.9}}}, "ground_state": {"method": "r²SCAN", "program": "dft", "energy_above_hull_meV_per_atom": 104, "magnetic_order": "none"}, "notes_on_the_results": {"notes": ["At Rh and Ge, a coarser mesh of k-points may change the gradient by up to a quarter, or by 0.04 × 10²¹ V/m² where it is small.", "Where the asymmetry is near 1, Vzz's sign and axis say little."]}, "run_times": {"this_property": ["r²SCAN single point with electric field gradients (10 atoms, 2,600 k-points): 11 s on 16 vCPUs (AMD EPYC).", "r²SCAN single point with electric field gradients (10 atoms, 1,200 k-points): 57 s on 4 vCPUs (Intel Xeon).", "Together these used 6.7 vCPU-minutes."]}}